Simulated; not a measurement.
{"series": "H that leaves one passivated site, to end in a back bond (at H110, a dangling bond on Si, backed by three Si) in a stack of SiO₂ on strained Si₀.₇₅Ge₀.₂₅(001), by the charge", "what_changes": "the charge", "about": "These values are gathered from the members' own records, and the series may have further members that aren't given here. A pair of members is compared in the methods that have both. The methods disagree on it if two put it in opposite orders, each by more than any stated margin, and it's otherwise too close to tell if one is within that margin. Signs are counted likewise. A percentage is null where the mean size is within the margin. Agreement between methods doesn't show that they're right.", "quantities": [{"quantity": "the barrier from the start, in eV", "methods_and_checks": [{"for": ["−1"], "about": "Plane-wave PAW DFT, with waves that fade out about a cutoff of 510 eV and end at 561, the one k-point (¼, ¼, ¼) and 0.01 eV of Gaussian smearing. A learned potential proposed each route, and r²SCAN and HSE06 each relaxed its ends and its elastic band, unless a member's note says otherwise. The other hybrids are single points on HSE06's path, and the other functionals on r²SCAN's. Each member has its own lowest route, so the partner atoms can differ, as well as what the series changes. A route has a start and an end. Each is this route's own local minimum, with the reactants or the products side by side, and their lowest form can lie well under it. Against 10 measured activation energies of H₂'s reaction with dangling bonds and of the H's loss, with zero-point terms, HSE06 was 0.35 eV off on average (16% of their size). That missed our marks, but beat predicting no change between like cases. The others' mean misses were: HISS 0.36 eV (17%), r²SCAN 0.39 eV (18%). At the Si and Ge of a channel, its barriers counted from H₂ in the gas were on average 0.33 eV too low (21%), and its energies to free an H atom 0.48 eV too high (18%). Some of the measured barriers count from H₂ dissolved in the oxide, which could move that first error by 0.1 eV (6%) either way. Those are all in Si, SiGe, SiC or SiO₂, and no other material's, passivant's or step's energy was checked. On SiO₂ on strained Si₀.₇₅Ge₀.₂₅(001): The disorder of so small a cell leaves a built-in field of about 0.5 V/nm in the film, in HSE06, which shifts its levels with depth. The alloy's order has two planes of pure Si and two of half Ge in turn, which a trend with depth will follow. The three planes beside interface 2 have no Ge."}, {"for": ["no added charge"], "about": "Plane-wave PAW DFT, with waves that fade out about a cutoff of 510 eV and end at 561, the one k-point (¼, ¼, ¼) and 0.01 eV of Gaussian smearing. A learned potential proposed each route, and r²SCAN and HSE06 each relaxed its ends and its elastic band, unless a member's note says otherwise. The other hybrids are single points on HSE06's path, and the other functionals on r²SCAN's. Each member has its own lowest route, so the partner atoms can differ, as well as what the series changes. A route has a start and an end. Each is this route's own local minimum, with the reactants or the products side by side, and their lowest form can lie well under it. Against 10 measured activation energies of H₂'s reaction with dangling bonds and of the H's loss, with zero-point terms, HSE06 was 0.35 eV off on average (16% of their size). That missed our marks, but beat predicting no change between like cases. The others' mean misses were: HISS 0.36 eV (17%), r²SCAN 0.39 eV (18%). At the Si and Ge of a channel, its barriers counted from H₂ in the gas were on average 0.33 eV too low (21%), and its energies to free an H atom 0.48 eV too high (18%). Some of the measured barriers count from H₂ dissolved in the oxide, which could move that first error by 0.1 eV (6%) either way. Those are all in Si, SiGe, SiC or SiO₂, and no other material's, passivant's or step's energy was checked. On SiO₂ on strained Si₀.₇₅Ge₀.₂₅(001): The disorder of so small a cell leaves a built-in field of about 0.5 V/nm in the film, in HSE06, which shifts its levels with depth. The alloy's order has two planes of pure Si and two of half Ge in turn, which a trend with depth will follow. The three planes beside interface 2 have no Ge."}], "members": [{"member": "−1", "note": "It breaks Si7–Si8. It forms Si8–H209. The hybrids' values are single points on r²SCAN's path. In HSE06, HISS and r²SCAN throughout the step a carrier stays in the stack's own bands, or on atoms further from the site, so the reacting atoms have another charge than the cell's, and the energies have no correction.", "HSE06": 1.76, "HISS": 1.9, "r²SCAN": 1.7}, {"member": "no added charge", "note": "It breaks Si7–Si8. It forms Si8–H209.", "HSE06": 1.74, "HISS": 1.88, "r²SCAN": 1.68, "RPBE": 1.63}], "agreement": {"margin": 0.05, "all methods": {"on_each_member's_sign": {"agree": 2, "disagree": 0}, "on_each_pair's_order": {"agree": 0, "disagree": 0, "too_close_to_tell": 1}}, "HISS against HSE06": {"on_each_member's_sign": {"agree": 2, "disagree": 0}, "on_each_pair's_order": {"agree": 0, "disagree": 0, "too_close_to_tell": 1}, "mean_difference": 0.14, "mean_absolute_difference_as_percent_of_the_mean_size": 8.0, "mean_absolute_difference_in_changes_between_members_as_percent_of_their_mean_size": null}, "r²SCAN against HSE06": {"on_each_member's_sign": {"agree": 2, "disagree": 0}, "on_each_pair's_order": {"agree": 0, "disagree": 0, "too_close_to_tell": 1}, "mean_difference": -0.06, "mean_absolute_difference_as_percent_of_the_mean_size": 3.4, "mean_absolute_difference_in_changes_between_members_as_percent_of_their_mean_size": null}}}, {"quantity": "the reverse barrier, in eV", "methods_and_checks": [{"for": ["−1", "+1"], "about": "Plane-wave PAW DFT, with waves that fade out about a cutoff of 510 eV and end at 561, the one k-point (¼, ¼, ¼) and 0.01 eV of Gaussian smearing. A learned potential proposed each route, and r²SCAN and HSE06 each relaxed its ends and its elastic band, unless a member's note says otherwise. The other hybrids are single points on HSE06's path, and the other functionals on r²SCAN's. Each member has its own lowest route, so the partner atoms can differ, as well as what the series changes. A route has a start and an end. Each is this route's own local minimum, with the reactants or the products side by side, and their lowest form can lie well under it. Against 10 measured activation energies of H₂'s reaction with dangling bonds and of the H's loss, with zero-point terms, HSE06 was 0.35 eV off on average (16% of their size). That missed our marks, but beat predicting no change between like cases. The others' mean misses were: HISS 0.36 eV (17%), r²SCAN 0.39 eV (18%). At the Si and Ge of a channel, its barriers counted from H₂ in the gas were on average 0.33 eV too low (21%), and its energies to free an H atom 0.48 eV too high (18%). Some of the measured barriers count from H₂ dissolved in the oxide, which could move that first error by 0.1 eV (6%) either way. Those are all in Si, SiGe, SiC or SiO₂, and no other material's, passivant's or step's energy was checked. On SiO₂ on strained Si₀.₇₅Ge₀.₂₅(001): The disorder of so small a cell leaves a built-in field of about 0.5 V/nm in the film, in HSE06, which shifts its levels with depth. The alloy's order has two planes of pure Si and two of half Ge in turn, which a trend with depth will follow. The three planes beside interface 2 have no Ge."}, {"for": ["no added charge"], "about": "Plane-wave PAW DFT, with waves that fade out about a cutoff of 510 eV and end at 561, the one k-point (¼, ¼, ¼) and 0.01 eV of Gaussian smearing. A learned potential proposed each route, and r²SCAN and HSE06 each relaxed its ends and its elastic band, unless a member's note says otherwise. The other hybrids are single points on HSE06's path, and the other functionals on r²SCAN's. Each member has its own lowest route, so the partner atoms can differ, as well as what the series changes. A route has a start and an end. Each is this route's own local minimum, with the reactants or the products side by side, and their lowest form can lie well under it. Against 10 measured activation energies of H₂'s reaction with dangling bonds and of the H's loss, with zero-point terms, HSE06 was 0.35 eV off on average (16% of their size). That missed our marks, but beat predicting no change between like cases. The others' mean misses were: HISS 0.36 eV (17%), r²SCAN 0.39 eV (18%). At the Si and Ge of a channel, its barriers counted from H₂ in the gas were on average 0.33 eV too low (21%), and its energies to free an H atom 0.48 eV too high (18%). Some of the measured barriers count from H₂ dissolved in the oxide, which could move that first error by 0.1 eV (6%) either way. Those are all in Si, SiGe, SiC or SiO₂, and no other material's, passivant's or step's energy was checked. On SiO₂ on strained Si₀.₇₅Ge₀.₂₅(001): The disorder of so small a cell leaves a built-in field of about 0.5 V/nm in the film, in HSE06, which shifts its levels with depth. The alloy's order has two planes of pure Si and two of half Ge in turn, which a trend with depth will follow. The three planes beside interface 2 have no Ge."}], "members": [{"member": "−1", "note": "It breaks Si7–Si8. It forms Si8–H209. The hybrids' values are single points on r²SCAN's path. In HSE06, HISS and r²SCAN throughout the step a carrier stays in the stack's own bands, or on atoms further from the site, so the reacting atoms have another charge than the cell's, and the energies have no correction.", "HSE06": 0.3, "HISS": 0.37, "r²SCAN": 0.27}, {"member": "no added charge", "note": "It breaks Si7–Si8. It forms Si8–H209.", "HSE06": 0.31, "HISS": 0.37, "r²SCAN": 0.27, "RPBE": 0.23}, {"member": "+1", "note": "It breaks Si7–Si8. It forms Si8–H209. In r²SCAN another route's end, with the products placed otherwise, lies 0.07 eV under this one's, so the barrier from there is that much higher.", "HSE06": 0.25, "HISS": 0.28, "r²SCAN": 0.24}], "agreement": {"margin": 0.05, "all methods": {"on_each_member's_sign": {"agree": 3, "disagree": 0}, "on_each_pair's_order": {"agree": 0, "disagree": 0, "too_close_to_tell": 3}}, "HISS against HSE06": {"on_each_member's_sign": {"agree": 3, "disagree": 0}, "on_each_pair's_order": {"agree": 1, "disagree": 0, "too_close_to_tell": 2}, "mean_difference": 0.0533, "mean_absolute_difference_as_percent_of_the_mean_size": 18.6, "mean_absolute_difference_in_changes_between_members_as_percent_of_their_mean_size": null}, "r²SCAN against HSE06": {"on_each_member's_sign": {"agree": 3, "disagree": 0}, "on_each_pair's_order": {"agree": 0, "disagree": 0, "too_close_to_tell": 3}, "mean_difference": -0.0267, "mean_absolute_difference_as_percent_of_the_mean_size": 9.3, "mean_absolute_difference_in_changes_between_members_as_percent_of_their_mean_size": null}}}, {"quantity": "the reaction energy, in eV", "methods_and_checks": [{"for": ["−1"], "about": "Plane-wave PAW DFT, with waves that fade out about a cutoff of 510 eV and end at 561, the one k-point (¼, ¼, ¼) and 0.01 eV of Gaussian smearing. A learned potential proposed each route, and r²SCAN and HSE06 each relaxed its ends and its elastic band, unless a member's note says otherwise. The other hybrids are single points on HSE06's path, and the other functionals on r²SCAN's. Each member has its own lowest route, so the partner atoms can differ, as well as what the series changes. A route has a start and an end. Each is this route's own local minimum, with the reactants or the products side by side, and their lowest form can lie well under it. Against 10 measured activation energies of H₂'s reaction with dangling bonds and of the H's loss, with zero-point terms, HSE06 was 0.35 eV off on average (16% of their size). That missed our marks, but beat predicting no change between like cases. The others' mean misses were: HISS 0.36 eV (17%), r²SCAN 0.39 eV (18%). At the Si and Ge of a channel, its barriers counted from H₂ in the gas were on average 0.33 eV too low (21%), and its energies to free an H atom 0.48 eV too high (18%). Some of the measured barriers count from H₂ dissolved in the oxide, which could move that first error by 0.1 eV (6%) either way. Those are all in Si, SiGe, SiC or SiO₂, and no other material's, passivant's or step's energy was checked. On SiO₂ on strained Si₀.₇₅Ge₀.₂₅(001): The disorder of so small a cell leaves a built-in field of about 0.5 V/nm in the film, in HSE06, which shifts its levels with depth. The alloy's order has two planes of pure Si and two of half Ge in turn, which a trend with depth will follow. The three planes beside interface 2 have no Ge."}, {"for": ["no added charge"], "about": "Plane-wave PAW DFT, with waves that fade out about a cutoff of 510 eV and end at 561, the one k-point (¼, ¼, ¼) and 0.01 eV of Gaussian smearing. A learned potential proposed each route, and r²SCAN and HSE06 each relaxed its ends and its elastic band, unless a member's note says otherwise. The other hybrids are single points on HSE06's path, and the other functionals on r²SCAN's. Each member has its own lowest route, so the partner atoms can differ, as well as what the series changes. A route has a start and an end. Each is this route's own local minimum, with the reactants or the products side by side, and their lowest form can lie well under it. Against 10 measured activation energies of H₂'s reaction with dangling bonds and of the H's loss, with zero-point terms, HSE06 was 0.35 eV off on average (16% of their size). That missed our marks, but beat predicting no change between like cases. The others' mean misses were: HISS 0.36 eV (17%), r²SCAN 0.39 eV (18%). At the Si and Ge of a channel, its barriers counted from H₂ in the gas were on average 0.33 eV too low (21%), and its energies to free an H atom 0.48 eV too high (18%). Some of the measured barriers count from H₂ dissolved in the oxide, which could move that first error by 0.1 eV (6%) either way. Those are all in Si, SiGe, SiC or SiO₂, and no other material's, passivant's or step's energy was checked. On SiO₂ on strained Si₀.₇₅Ge₀.₂₅(001): The disorder of so small a cell leaves a built-in field of about 0.5 V/nm in the film, in HSE06, which shifts its levels with depth. The alloy's order has two planes of pure Si and two of half Ge in turn, which a trend with depth will follow. The three planes beside interface 2 have no Ge."}], "members": [{"member": "−1", "note": "It breaks Si7–Si8. It forms Si8–H209. The hybrids' values are single points on r²SCAN's path. In HSE06, HISS and r²SCAN throughout the step a carrier stays in the stack's own bands, or on atoms further from the site, so the reacting atoms have another charge than the cell's, and the energies have no correction.", "HSE06": 1.46, "HISS": 1.53, "r²SCAN": 1.43}, {"member": "no added charge", "note": "It breaks Si7–Si8. It forms Si8–H209.", "HSE06": 1.43, "HISS": 1.51, "r²SCAN": 1.41, "RPBE": 1.4}], "agreement": {"margin": 0.05, "all methods": {"on_each_member's_sign": {"agree": 2, "disagree": 0}, "on_each_pair's_order": {"agree": 0, "disagree": 0, "too_close_to_tell": 1}}, "HISS against HSE06": {"on_each_member's_sign": {"agree": 2, "disagree": 0}, "on_each_pair's_order": {"agree": 0, "disagree": 0, "too_close_to_tell": 1}, "mean_difference": 0.075, "mean_absolute_difference_as_percent_of_the_mean_size": 5.2, "mean_absolute_difference_in_changes_between_members_as_percent_of_their_mean_size": null}, "r²SCAN against HSE06": {"on_each_member's_sign": {"agree": 2, "disagree": 0}, "on_each_pair's_order": {"agree": 0, "disagree": 0, "too_close_to_tell": 1}, "mean_difference": -0.025, "mean_absolute_difference_as_percent_of_the_mean_size": 1.7, "mean_absolute_difference_in_changes_between_members_as_percent_of_their_mean_size": null}}}, {"quantity": "the top's height over the separated reactants, with the site neutral, any molecule in the gas and any carrier at the band edge of Si₀.₇₅Ge₀.₂₅, in eV", "methods_and_checks": [{"for": ["no added charge"], "about": "Plane-wave PAW DFT, with waves that fade out about a cutoff of 510 eV and end at 561, the one k-point (¼, ¼, ¼) and 0.01 eV of Gaussian smearing. A learned potential proposed each route, and r²SCAN and HSE06 each relaxed its ends and its elastic band, unless a member's note says otherwise. The other hybrids are single points on HSE06's path, and the other functionals on r²SCAN's. Each member has its own lowest route, so the partner atoms can differ, as well as what the series changes. A route has a start and an end. Each is this route's own local minimum, with the reactants or the products side by side, and their lowest form can lie well under it. Against 10 measured activation energies of H₂'s reaction with dangling bonds and of the H's loss, with zero-point terms, HSE06 was 0.35 eV off on average (16% of their size). That missed our marks, but beat predicting no change between like cases. The others' mean misses were: HISS 0.36 eV (17%), r²SCAN 0.39 eV (18%). At the Si and Ge of a channel, its barriers counted from H₂ in the gas were on average 0.33 eV too low (21%), and its energies to free an H atom 0.48 eV too high (18%). Some of the measured barriers count from H₂ dissolved in the oxide, which could move that first error by 0.1 eV (6%) either way. Those are all in Si, SiGe, SiC or SiO₂, and no other material's, passivant's or step's energy was checked. On SiO₂ on strained Si₀.₇₅Ge₀.₂₅(001): The disorder of so small a cell leaves a built-in field of about 0.5 V/nm in the film, in HSE06, which shifts its levels with depth. The alloy's order has two planes of pure Si and two of half Ge in turn, which a trend with depth will follow. The three planes beside interface 2 have no Ge."}, {"for": ["+1"], "about": "Plane-wave PAW DFT, with waves that fade out about a cutoff of 510 eV and end at 561, the one k-point (¼, ¼, ¼) and 0.01 eV of Gaussian smearing. A learned potential proposed each route, and r²SCAN and HSE06 each relaxed its ends and its elastic band, unless a member's note says otherwise. The other hybrids are single points on HSE06's path, and the other functionals on r²SCAN's. Each member has its own lowest route, so the partner atoms can differ, as well as what the series changes. A route has a start and an end. Each is this route's own local minimum, with the reactants or the products side by side, and their lowest form can lie well under it. Against 10 measured activation energies of H₂'s reaction with dangling bonds and of the H's loss, with zero-point terms, HSE06 was 0.35 eV off on average (16% of their size). That missed our marks, but beat predicting no change between like cases. The others' mean misses were: HISS 0.36 eV (17%), r²SCAN 0.39 eV (18%). At the Si and Ge of a channel, its barriers counted from H₂ in the gas were on average 0.33 eV too low (21%), and its energies to free an H atom 0.48 eV too high (18%). Some of the measured barriers count from H₂ dissolved in the oxide, which could move that first error by 0.1 eV (6%) either way. Those are all in Si, SiGe, SiC or SiO₂, and no other material's, passivant's or step's energy was checked. On SiO₂ on strained Si₀.₇₅Ge₀.₂₅(001): The disorder of so small a cell leaves a built-in field of about 0.5 V/nm in the film, in HSE06, which shifts its levels with depth. The alloy's order has two planes of pure Si and two of half Ge in turn, which a trend with depth will follow. The three planes beside interface 2 have no Ge."}], "members": [{"member": "no added charge", "note": "It breaks Si7–Si8. It forms Si8–H209.", "HSE06": 1.74, "HISS": 1.88, "r²SCAN": 1.68, "RPBE": 1.63}, {"member": "+1", "note": "It breaks Si7–Si8. It forms Si8–H209. In r²SCAN another route's end, with the products placed otherwise, lies 0.07 eV under this one's, so the barrier from there is that much higher.", "HSE06": 1.92, "HISS": 1.85, "r²SCAN": 2.05}], "agreement": {"margin": 0.05, "all methods": {"on_each_member's_sign": {"agree": 2, "disagree": 0}, "on_each_pair's_order": {"agree": 0, "disagree": 0, "too_close_to_tell": 1}}, "HISS against HSE06": {"on_each_member's_sign": {"agree": 2, "disagree": 0}, "on_each_pair's_order": {"agree": 0, "disagree": 0, "too_close_to_tell": 1}, "mean_difference": 0.035, "mean_absolute_difference_as_percent_of_the_mean_size": 5.7, "mean_absolute_difference_in_changes_between_members_as_percent_of_their_mean_size": 116.7}, "r²SCAN against HSE06": {"on_each_member's_sign": {"agree": 2, "disagree": 0}, "on_each_pair's_order": {"agree": 1, "disagree": 0}, "mean_difference": 0.035, "mean_absolute_difference_as_percent_of_the_mean_size": 5.2, "mean_absolute_difference_in_changes_between_members_as_percent_of_their_mean_size": 105.6}}}]}